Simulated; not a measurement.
{"formula": "Y2CoC", "space_group": "Immm", "property": "magnetic ground state among collinear orders", "method": {"name": "r²SCAN+rVV10", "program": "dft", "known_error": "On metals of V to Ni other than oxides and halides in our tests, it told rightly whether a magnet has a net moment or is an antiferromagnet in 82 of 96, made strong magnets' net moments 14% too large on average, and gave moments to 13 of 22 that have no magnetic order. Its competing phases and elements may have used any of our builds. Put on one zero, their energies agreed within 0.13 meV per atom in nine of ten, but about one magnetic run in fifty ended in another state."}, "notes": ["The moments are spins alone, and a site's is that within a sphere whose radius is about 0.4 of its atom's shortest bond.", "r²SCAN puts the magnetic metals Cr, Fe and Co too low in energy beside many of their compounds, so one that has been made can seem unstable, most of all where that element is among its competing phases.", "Plain r²SCAN's moments in the antiferromagnetic metals that we tested were about right where the measured ones are large, but 1 to 2 μB too high where those are about 2 μB or less. Plain r²SCAN also gives moments, small or large, to many metals that have no magnetic order."], "caution": "Some of these results are doubtful; see the notes after them.", "values": {"magnetic_order": "antiferromagnetic", "kind_of_order_is_decided_in_this_method": true, "net_moment_μB_per_formula_unit": 0.0, "site_moments_μB": {"Co": [1.1, -1.1]}, "list_of_orders": [{"order": "the ground state's order (spins opposed in none of the Co–Co pairs at 3.54 Å, none at 3.63 Å and all at 6.85 Å)", "energy_meV_per_magnetic_atom": -39}, {"order": "parallel spins", "energy_meV_per_magnetic_atom": 0}, {"order": "spins opposed in none of the Co–Co pairs at 3.54 Å, all at 3.63 Å and half at 6.85 Å", "energy_meV_per_magnetic_atom": 0.8}, {"order": "spins opposed in all of the Co–Co pairs at 3.54 Å, all at 3.63 Å and half at 6.85 Å", "energy_meV_per_magnetic_atom": 9.3}]}, "structure": {"cell": {"a": 3.523, "b": 3.643, "c": 12.623}, "sites": [["Y", "4i", 0, 0, 0.3661], ["Co", "2a", 0, 0, 0], ["C", "2d", 0.5, 0, 0.5]], "relaxed_in": "r²SCAN+rVV10", "starting_structure": "a calculated one from the Alexandria database"}, "ground_state": {"method": "r²SCAN+rVV10", "program": "dft", "energy_above_hull_meV_per_atom": 48}, "notes_on_the_results": {"notes": ["By their coarse meshes of k-points, the list's energies can be several meV off.", "Spins are parallel out to 5.07 Å, and opposed in all of the Co–Co pairs at 6.80 Å and in none at 7.05 Å. The spins form alternating (001) layers, 6.3 Å apart.", "This is the lowest state found from six collinear starts. The list's distances and energies, per Co, are from rougher runs with fewer k-points, on the structure relaxed from parallel spins. With the two compared states relaxed and with the full k-points, this state lies 45 meV per Co below parallel spins. The list leaves out further states, from +62 up.", "By our own fit to the orders' energies, the couplings compete. So a non-collinear order, which this search leaves out, may be lower."]}}